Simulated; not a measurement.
{"formula": "AgBi3O2(PO4)2", "space_group": "P1", "property": "point defect", "of": {"defect": "Ag vacancy"}, "method": {"name": "HSE06 supercell at one k-point, with the atoms held where r²SCAN left them after a search in PBEsol, and corrected for its size", "program": "VASP 6.6.1, with our DFT code for the band gap and the permittivities, and pydefect 0.10.1 for the correction", "known_error": "This sort of defect wasn't checked systematically, but donors' levels deeper than 0.1 eV were 0.3 eV from measured ones on average, and anion vacancies' 0.5 eV; it binds localised holes less deeply than our study in r²SCAN, by up to 2 eV in the widest gaps."}, "notes": ["Charges from +1 to −1 were calculated, in a supercell of 80 atoms whose images lie 10.8 Å apart. There, at one mean-value k-point, away from Γ, VASP relaxed eight defect structures with PBEsol, and then, with r²SCAN, the best at each charge that the defect held. A relaxation stops, often at its first step in the second functional, once it is predicted to gain under 4 meV more in the first or 8 meV in the second, and that gain is counted. One that runs out of steps may have up to 50 meV left. The size correction (after Kumagai and Oba) uses a static permittivity of 17 to 32 by axis.", "In such a compound of Bi, HSE06's gap may be too wide as well as too narrow, and the levels' depths err with it.", "The remaining notes are on the crystal's structure and ground state.", "r²SCAN puts Cu's and Ag's filled d levels too high, so such a compound's gap is typically 0.8 to 1.5 eV too narrow, and can close.", "With spin–orbit coupling a gap in r²SCAN is usually too narrow, so it needn't be nearer the real one than the gap without."], "caution": "Some of these results are doubtful; see the notes after them.", "values": {"host_band_gap_eV": 3.72, "stable_charges": [0, -1], "further_charges_may_be_stable": true, "transition_levels": [{"charges": "0/-1", "above_valence_band_eV": null, "below_conduction_band_eV": null}]}, "structure": {"cell": {"a": 5.673, "b": 6.636, "c": 6.885, "alpha": 105.64, "beta": 109.56, "gamma": 99.34}, "sites": [["Ag", "1a", 0, 0, 0], ["Bi", "1a", 0.18, 0.5857, 0.072], ["Bi", "1a", 0.4304, 0.1922, 0.7336], ["Bi", "1a", 0.7499, 0.4104, 0.327], ["P", "1a", 0.3911, 0.6506, 0.6555], ["P", "1a", 0.8098, 0.9665, 0.4295], ["O", "1a", 0.2112, 0.6411, 0.4251], ["O", "1a", 0.2132, 0.5123, 0.7303], ["O", "1a", 0.3527, 0.3189, 0.064], ["O", "1a", 0.5036, 0.8876, 0.8157], ["O", "1a", 0.5965, 0.0818, 0.4408], ["O", "1a", 0.6054, 0.5406, 0.6436], ["O", "1a", 0.6696, 0.7254, 0.2754], ["O", "1a", 0.8249, 0.3502, 0.0138], ["O", "1a", 0.9751, 0.0839, 0.3334], ["O", "1a", 0.9912, 0.9746, 0.6555]], "relaxed_in": "r²SCAN", "starting_structure": "a guess, made by putting other elements into another crystal's structure, and relaxing or resizing it with learned potentials"}, "ground_state": {"method": "r²SCAN", "program": "our DFT code", "energy_above_hull_meV_per_atom": 5, "magnetic_order": "none"}, "notes_on_the_results": {"notes": ["VASP then ran HSE06 on two of the defect's structures and on the perfect cell, with the atoms held. Those are the states that were stable in r²SCAN or might become so, and the hybrid hasn't tested any other charge. The valence-band top is the perfect cell's highest level, moved by r²SCAN's step from its k-point to the true top, and the gap of 3.7 eV is HSE06's by our DFT code. These values leave out spin–orbit coupling, which narrows the ground state's gap by 0.46 eV.", "As the Fermi level rises through the gap, the defect's charge goes from 0 to −1. (0/−1) isn't settled: at a charge of 0, the study in r²SCAN, with self-interaction taken out, traps its hole, and the hybrid binds it less than that study does, and by under 0.6 eV if at all, on a structure from that study. It isn't known whether the defect can turn positive.", "Counting from the valence-band top, the study from r²SCAN's energies, in the same gap, has (0/−1) at 1.16 eV. That study's energy at a charge of 0 isn't plain r²SCAN's, whose self-interaction tends to spread a carrier. The trapped hole's energy is taken from its orbital, as calculated in the same structure without that carrier.", "At a charge of −1, its 5 nearest O (at first 2.27 to 2.66 Å away) move about 0.05 Å outwards.", "With self-interaction taken out, the study in r²SCAN traps a hole 1.16 eV from the valence-band top, at a charge of 0. Methods can differ by half an eV or more on such a carrier, even on one structure.", "These further numbers aren't settled. A state at a charge of 0 isn't counted, since a carrier is bound less than in r²SCAN with its self-interaction taken out. If it is counted, then by HSE06's own states, at 0 and −1, (0/−1) lies 0.55 eV above the valence-band top.", "No starting structure put a second hole into the first one's distortion, so a state with two may lie lower than any here, which would deepen its level or add one.", "The study in r²SCAN has these doubts, which the hybrid hasn't tested. With the Fermi level at the valence-band top, Bi on Ag's site and a distant vacancy of Bi together cost 0.8 eV less, so there this vacancy may turn into such a pair."]}, "run_times": {"this_property": ["Our DFT code, r²SCAN single point (16 atoms, 48 k-points): 19 s on 4 vCPUs (AMD EPYC).", "Our DFT code, HSE06 single point with band energies (16 atoms, 48 k-points, bands at 3 k-points): 3.0 min on 16 vCPUs (AMD EPYC).", "Our DFT code, r²SCAN single point with band energies (16 atoms, 100 k-points, bands at 4 k-points): 12 s on 16 vCPUs (AMD EPYC).", "Our DFT code, r²SCAN DFPT Γ-point phonons, permittivity and Born charges with their ground state (16 atoms, 80 k-points, further k-points of its own for the field's response): 92 s on 16 vCPUs (AMD EPYC).", "pydefect, finite-size charge corrections, 17 runs: 3 s each on 4 vCPUs, summing to 51 s.", "Its runs, timed or not, include those on the perfect crystal, and the semilocal search for the defect's structures."]}}